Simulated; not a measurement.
{"formula": "BiCdO2Cl", "space_group": "P2_1/m", "property": "an insulator's quasiparticle gap, as photoemission measures it", "method": {"name": "G₀W₀, starting from the crystal as relaxed in r²SCAN+rVV10", "program": "dft", "settings": {"start": "HSE06"}, "as_run": ["G₀W₀ from HSE06, by the DFT code, on the structure that r²SCAN+rVV10 relaxed in the DFT code, with the screening's full dependence on frequency and without spin–orbit coupling or phonons."], "by_quantity": ["band gap, least direct gap: G₀W₀ from HSE06"], "in_general": "One step of many-body perturbation theory corrects a starting functional's band edges for screened exchange and correlation. Excitons, phonons and spin–orbit coupling, which usually lower absorption edges, are left out. Started from r²SCAN it averaged 0.1 eV above 24 simple solids' measured gaps, and started from HSE06 0.3, scattering by 0.2. From r²SCAN, shallow filled d levels left gaps too narrow, by 1.4 eV in CuCl and 0.5 in ZnO, probably partly because our basis is incomplete. The DFT code calculates the quasiparticle levels. Our own scripts extrapolate them in plane waves and k-points, interpolate the corrections onto the crystal's denser bands, and for heavy atoms may estimate spin–orbit coupling from its effect in r²SCAN."}, "notes": ["G₀W₀ from HSE06, by the DFT code, on the structure that r²SCAN+rVV10 relaxed in the DFT code, with the screening's full dependence on frequency and without spin–orbit coupling or phonons."], "caution": "Some of these results are doubtful; see the notes after them.", "structure": {"cell": {"a": 6.035, "b": 4.132, "c": 7.586, "beta": 101.66}, "sites": [["Bi", "2e", 0.193, 0.25, 0.406], ["Cd", "2e", 0.1616, 0.25, 0.9083], ["O", "2e", 0.956, 0.25, 0.5921], ["O", "2e", 0.9876, 0.25, 0.1467], ["Cl", "2e", 0.5448, 0.25, 0.8171]], "relaxed_in": "r²SCAN+rVV10", "starting_structure": "a measured one from the Crystallography Open Database"}, "values": {"band_gap_by_G₀W₀_from_HSE06_in_eV": 4.95, "least_direct_gap_by_G₀W₀_from_HSE06_in_eV": 5.04, "excess_of_the_least_direct_gap_over_the_band_gap_by_G₀W₀_from_HSE06_in_eV": 0.08}, "notes_on_the_results": {"notes": ["Band gap by G₀W₀: 4.95 eV, indirect, from a point near k = (0.15, 0, 0.25) to the zone-boundary point k = (0, 0, 0.5). At their nearest, the two edges' k-points lie 0.24 Å⁻¹ apart. The least direct gap is 5.04 eV, at the zone-boundary point k = (0, 0, 0.5). Here k is in the reciprocal axes of the conventional cell.", "In HSE06, G₀W₀'s two edge states lie 4.19 eV apart. With bare exact exchange in place of HSE06's exchange and correlation they would lie 10.7 eV apart, so screening takes back 5.7 eV. The quasiparticles' weights Z are 0.80 at the top and 0.83 at the bottom.", "Convergence: 24 k-points, with the screening and the empty bands cut off at 100 eV, give an unconverged 4.72 eV. Extrapolating the mesh, from 16 and 24 points, changes that by −0.03 eV. Extrapolating the basis, by runs with harder PAW files and cutoffs of up to 260 eV on a coarser mesh, from r²SCAN, and by a remainder that is fitted to higher cutoffs in small cells, changes it by +0.26 eV. An edge lies between the mesh's points, where the correction is interpolated. The numerical error is about ±0.08 eV, mostly from the basis."], "on_the_method": {"caveats": ["An edge lies between the mesh's points, where the correction is interpolated. The numerical error is about ±0.08 eV, mostly from the basis."], "uncertainty_of_the_calculation": {"band gap": "0.08 eV"}}}, "run_times": {"this_calculation": ["G₀W₀@HSE06 quasiparticle energies with their ground state (10 atoms, 16 k-points, 475 bands, 100 eV screening cutoff): 99 s on 4 vCPUs (Intel Xeon).", "G₀W₀@HSE06 quasiparticle energies with their ground state (10 atoms, 24 k-points, 475 bands, 100 eV screening cutoff): 34 s on 16 vCPUs (Intel Xeon).", "G₀W₀@r²SCAN quasiparticle energies with their ground state, 3 runs (10 atoms, 4 k-points): from 9 s (475 bands, 100 eV screening cutoff) to 36 s (954 bands, 165 eV screening cutoff) on 4 vCPUs, summing to 62 s.", "G₀W₀@r²SCAN quasiparticle energies with their ground state (10 atoms, 4 k-points, 1,826 bands, 260 eV screening cutoff): 29 s on 16 vCPUs (AMD EPYC).", "r²SCAN+rVV10 single point with band energies (10 atoms, 48 k-points, bands at 10 k-points): 8 s on 4 vCPUs (Intel Xeon).", "r²SCAN single point, 2 runs (10 atoms): 11 s (48 k-points) and 17 s (200 k-points) on 4 vCPUs.", "r²SCAN single point with band energies (10 atoms, 48 k-points, bands at 121 k-points): 5 s on 16 vCPUs (AMD EPYC).", "r²SCAN single point with band energies, 2 runs (10 atoms, 48 k-points): 6 s (bands at 1 k-point) and 9 s (bands at 41 k-points) on 4 vCPUs (Intel Xeon).", "r²SCAN+SOC single point with band energies (10 atoms, 48 k-points, with a search for the band edges over many further k-points): 8 s on 16 vCPUs (AMD EPYC).", "Together these used 34 vCPU-minutes."]}}